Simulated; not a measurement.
{"series": "CHCHCHCH*, on the clean faces of conductors", "what_changes": "the face", "about": "These values are gathered from the members' own records, and the series may have further members that aren't given here. A pair of members is compared in the methods that have both. The methods disagree on it if two put it in opposite orders, each by more than any stated margin, and it's otherwise too close to tell if one is within that margin. Signs are counted likewise. A percentage is null where the mean size is within the margin. Agreement between methods doesn't show that they're right.", "quantities": [{"quantity": "the energy of 4 CH4(g) → CHCHCHCH* + 6 H2(g), in eV", "methods_and_checks": ["Plane-wave PAW DFT. rev-vdW-DF2 made the structures and vibrations, from starts that learned potentials proposed, and r²SCAN+rVV10, optB88-vdW and RPBE are single points on those structures. optB88-vdW is close kin to rev-vdW-DF2, so their agreement shows little, and RPBE has no dispersion, so it binds large fragments too weakly. A star marks what is adsorbed. Each fragment is alone in its cell on a clean face, where a film that grows is crowded and rough. Energies are electronic, with no zero-point energy unless they say so. Against 9 binding energies of H, O and small molecules on Ru, Rh and Ir, derived from measurements, the mean absolute error was 0.33 eV (29% of the mean size) in rev-vdW-DF2, 0.49 (43%) in r²SCAN+rVV10, 0.33 (29%) in optB88-vdW and 0.29 (25%) in RPBE. In rev-vdW-DF2, all of them were too strong. RPBE's error is mostly that of NH₃ and two alkanes, which it binds too weakly or not at all. In rev-vdW-DF2, 7 differences between them of over 0.2 eV (0.61 on average) were 25% off, and 100% had the right sign. So rev-vdW-DF2 missed our pass mark (0.2 eV and 25%, with differences under 50% off and 85% right in sign). Trends between faces are barely tested. No measured case had a halogen, a precursor or a large ligand, or was on Mo or a compound."], "members": [{"member": "C54-TiSi₂(111)", "rev-vdW-DF2": 4.2, "r²SCAN+rVV10": 4.81, "optB88-vdW": 4.21, "RPBE": 5.66}, {"member": "HfN(100)", "rev-vdW-DF2": 4.14, "r²SCAN+rVV10": 4.18, "optB88-vdW": 3.86, "RPBE": 5.34}, {"member": "Mo(110)", "rev-vdW-DF2": 2.23, "r²SCAN+rVV10": 2.56, "optB88-vdW": 2.37, "RPBE": 3.77}, {"member": "Ni₂Al₃(10-11)", "rev-vdW-DF2": 3.82, "r²SCAN+rVV10": 4.34, "optB88-vdW": 3.67, "RPBE": 4.93}, {"member": "Ru(0001)", "rev-vdW-DF2": 2.75, "r²SCAN+rVV10": 3.04, "optB88-vdW": 2.99, "RPBE": 4.43}, {"member": "TiN(100)", "rev-vdW-DF2": 5.72, "r²SCAN+rVV10": 6.02, "optB88-vdW": 5.45, "RPBE": 6.64}, {"member": "hexagonal MoSi₂(10-11)", "rev-vdW-DF2": 3.78, "r²SCAN+rVV10": 4.15, "optB88-vdW": 3.84, "RPBE": 5.25}, {"member": "tetragonal MoSi₂(112)", "rev-vdW-DF2": 4.14, "r²SCAN+rVV10": 4.6, "optB88-vdW": 4.11, "RPBE": 5.36}, {"member": "θ-CuAl₂(001)", "rev-vdW-DF2": 4.27, "r²SCAN+rVV10": 4.82, "optB88-vdW": 4.11, "RPBE": 5.34}], "agreement": {"margin": 0.05, "all methods but RPBE": {"on_each_member's_sign": {"agree": 9, "disagree": 0}, "on_each_pair's_order": {"agree": 30, "disagree": 3, "too_close_to_tell": 3}}, "all methods": {"on_each_member's_sign": {"agree": 9, "disagree": 0}, "on_each_pair's_order": {"agree": 29, "disagree": 3, "too_close_to_tell": 4}}, "r²SCAN+rVV10 against rev-vdW-DF2": {"on_each_member's_sign": {"agree": 9, "disagree": 0}, "on_each_pair's_order": {"agree": 31, "disagree": 1, "too_close_to_tell": 4}, "mean_difference": 0.386, "mean_absolute_difference_as_percent_of_the_mean_size": 9.9, "mean_absolute_difference_in_changes_between_members_as_percent_of_their_mean_size": 18.4}, "optB88-vdW against rev-vdW-DF2": {"on_each_member's_sign": {"agree": 9, "disagree": 0}, "on_each_pair's_order": {"agree": 31, "disagree": 1, "too_close_to_tell": 4}, "mean_difference": -0.0489, "mean_absolute_difference_as_percent_of_the_mean_size": 3.8, "mean_absolute_difference_in_changes_between_members_as_percent_of_their_mean_size": 19.9}, "RPBE against rev-vdW-DF2": {"on_each_member's_sign": {"agree": 9, "disagree": 0}, "on_each_pair's_order": {"agree": 31, "disagree": 1, "too_close_to_tell": 4}, "mean_difference": 1.3, "mean_absolute_difference_as_percent_of_the_mean_size": 33.3, "mean_absolute_difference_in_changes_between_members_as_percent_of_their_mean_size": 27.6}}}]}